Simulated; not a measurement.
{"property": "core-level binding energies and their shifts (XPS)", "surface": "hydroxylated monoclinic HfO₂(-111), with 2.3 terminal OH and 2.3 bridging OH per nm²", "species": "SiF2 (silicon difluoride), adsorbed whole. Its Si is bonded to 1 Hf and 1 O of the surface; 1 of its F is bonded to 1 Hf of the surface.", "structure_from": "r²SCAN+rVV10 in our DFT code relaxed it, after a search with a learned potential. It's the lowest structure found in which the adsorbate stays whole, and its reactions, which may lead lower, weren't searched for. In that functional it lies at -2.24 eV from the clean slab and the free adsorbate.", "series": ["Core levels after adsorption of SiF2 on hydroxylated crystalline oxides, changing the oxide", "Core levels after adsorption of SiF2 on the metals, nitrides and oxides that meet in selective deposition, changing the surface", "Core levels after adsorption of SiF2 on monoclinic HfO₂(-111), changing how the surface is ended"], "slab": "The slab was cut from the bulk crystal, with 3 trilayers, of which the lowest is held. Water was split on it, at places that were sought with the learned potential PET-MAD and ranked in r²SCAN+rVV10. Its back has the same ending, which is held too. Here its cell has 12 H, 78 O, 36 Hf, Si and 2 F in all, on 1.31 nm², which makes 0.76 of the added species per nm². A terminal OH can lean over to bridge two Hf at almost no change of energy, so an adsorbate can move it. On the like face of ZrO₂ every OH is bridging.", "definition": "A binding energy is the energy that takes one electron out of that atom's core shell, with the other electrons relaxed and the nuclei held, as in the main line of an X-ray photoelectron spectrum (XPS). It counts from the clean face's vacuum level, with the substrate's own lines held where they are on the clean face, as spectra are aligned in practice. A measured spectrum counts from the sample's Fermi level, and so lies several eV lower, so it's the distances between the lines here, the substrate's included, that compare with one. A shift is this line less the other, so that a positive one is a higher binding energy. Its initial-state part is the change in the depth of the shell's Kohn–Sham level without a hole, and its final-state part is the rest, which is negative where the hole is better screened. Satellites, multiplets and vibrations are left out.", "method": "Plane-wave PAW DFT in VASP 6.6.1, in r²SCAN, HSE06 and PBEsol, all on that one structure, with a cutoff of 450 eV, real-space projectors, Gaussian smearing of 0.05 eV, the Γ point, and the Coulomb kernel cut off across the vacuum. The PAW files are H, O, Hf_sv_GW, Si_GW and F. Each energy is the difference of two self-consistent total energies, with and without the hole (ΔSCF). The hole is spherical and has no spin, and the rest of the core is frozen. The runs have no spin. The electron leaves the slab. Our own classical correction turns the thin slab, with a hole in every cell, into a thick solid with one hole. It treats the hole as a charge in a layered dielectric (after Komsa and Pasquarello, Phys. Rev. Lett. 110, 095505, 2013), whose permittivity is the slab's own answer to a field in r²SCAN. With a hole the bands' fillings are held, with few or no empty bands, so VASP's warnings of too few bands and of their order are expected. The energy is minimised until a step gains under 3 meV, or for at most 16 steps (twice, if those still gain over 30), in PBEsol from the ground state's orbitals, and then in each other functional from the last one's. That aims at the state which grows out of the ground state, though where the hole pulls an empty level down, electrons can drift into it. Charges are Bader's, from critic2, and count the hole's own. They're only a rough guide to a shift, since a hole makes its atom's basin swell, and the border between two atoms of one element moves easily. So a species' gain of Bader electrons overstates what the hole draws from the slab, most of all where its atom is bonded to the surface. A bond here is a distance within about 0.4 Å of the sum of two covalent radii.", "scale": "The calculation gives only differences, so each functional is made to match one measured line of each element, which no shift depends on: Si 2p3/2 at 107.1 eV in SiH4 gas (our estimate from the 107.3 eV that Ozaki et al., 2016 give for Si 2p, which we take for the doublet's centre); F 1s at 694.31 eV in HF gas (as given by Beach, 1985); Hf 4f7/2 at 14.2 eV from the Fermi level in hafnium (as given by the X-Ray Data Booklet), with HSE06 made to match r²SCAN on HfCl4 gas instead; O 1s at 539.9 eV in H2O gas (as given by Ozaki et al., 2016). ", "known_errors": "Our lab check was on OH, water and small molecules on oxides, half of them on TiO₂. r²SCAN missed 14 measured shifts between two lines of one element in one sample by 0.30 eV on average, or 11% of their mean size (HSE06 by 0.31 eV and PBEsol by 0.29 eV), and by 1.1 at most, and had the right sign in 14 of the 14 of 0.2 eV or more. It missed 4 distances between lines of unlike elements by 0.34 eV on average, or 0.16% (HSE06 by 0.26 eV and PBEsol by 0.53 eV), and by 0.5 at most. That met our own marks. It had no case like this one, with such a species on this sort of substrate, so these values' errors may be larger. A transition metal's own line in a compound is less sure: r²SCAN missed 6 measured shifts of Ti, Cr, Fe and Co between gases by 0.45 eV on average, or 18% (HSE06 by 0.30 eV). The scale of Hf is set in a metallic crystal, and carries over to other materials less well. On such scales r²SCAN's binding energies of gases were off from measurements by -0.1 to +0.1 eV for Sn, -1.2 to -0.3 eV for Ti, -1.1 to -0.3 eV for Cr, +0.3 to +0.4 eV for Fe and +0.2 to +0.9 eV for Co (at most 0.3%), and no other element was tested. A distance between such a line and another element's has that error too, and shifts between like compounds should be surer. On the molecules by which we chose the PAW files, r²SCAN's shifts differed on average from those of all-electron PySCF, whose whole core relaxes, by 0.18 eV for Si (7%; 6 molecules; 0.11 eV in the final-state part alone), 0.03 eV for F (3%; 8 molecules; 0.01 eV in the final-state part alone), 0.04 eV for Hf (2%; 3 molecules; 0.25 eV in the final-state part alone) and 0.03 eV for O (2%; 8 molecules; 0.05 eV in the final-state part alone). In tests on a few insulators and semiconductors, a line moved by 0.03 eV on average and 0.16 at most with the holes twice as far apart, at the same coverage (21 holes, in PBEsol); by 0.03 eV on average and 0.10 at most with a thicker slab (9 holes, in PBEsol); by 0.01 eV on average and 0.08 at most with a finer k-mesh (15 holes, in PBEsol); by 0.03 eV on average and 0.13 at most with a cutoff of 600 eV and exact projectors (9 holes, in r²SCAN). Between our thin slabs of one compound, the distance of the substrate's own lines from each other varies by up to about 0.4 eV (0.7 in SrTiO₃). No shift of a surface species from a free molecule was checked against measurements, and such a one also has the error of the face's vacuum level. The lines are for this coverage, and include the field of the species in the other cells. In three PBEsol tests outside metals, a quarter of the coverage moved a line by 0.14 to 0.37 eV, or 14 to 27% of the species' change to the vacuum level. A line also depends on its structure: bonds 0.02 Å shorter moved one molecule's Hf 4f by 0.22 eV.", "substrate": {"about": "Its own lines are of a hole on one atom near the clean slab's middle, which is only 5 Å under its outermost atoms, moved by their initial-state shifts to the mean of that element's atoms there.", "binding_energy_eV": {"Hf 4f7/2": {"r²SCAN": 21.33, "HSE06": 21.31, "PBEsol": 20.97}, "O 1s": {"r²SCAN": 535.2, "HSE06": 535.2, "PBEsol": 535.35}}, "standard_deviation_of_those_atoms'_levels_in_r²SCAN_eV": {"Hf": 0.05, "O": 0.21}, "electronic_permittivity_in_the_slab's_middle_in_r²SCAN": 4.5, "change_of_the_vacuum_level_from_the_clean_face's_in_r²SCAN_eV": 0.12}, "lines": [{"line": "Si 2p3/2", "atom": "Si1", "which_is": "Si in SiF2, bonded to 2 F, and to O and Hf of the surface", "atoms_like_it_with_itself": 1, "bond_lengths_ang": {"F": [1.61, 1.69], "surface O": [1.76], "surface Hf": [2.82]}, "height_over_the_clean_face's_outermost_heavy_atom_ang": 0.6, "binding_energy_eV": {"r²SCAN": 107.13, "HSE06": 107.26, "PBEsol": 107.03}, "shifts": [{"from": "free SiF2's Si bonded to 2 F", "eV": {"r²SCAN": -3.08, "HSE06": -3.09, "PBEsol": -3.16}, "initial-state_part_in_r²SCAN_eV": -0.65, "final-state_part_in_r²SCAN_eV": -2.43}], "in_r²SCAN": {"bader_charge_without_and_with_the_hole_e": [1.84, 2.14], "species'_gain_of_bader_electrons_with_the_hole": 0.46, "correction_for_the_hole's_images_already_included_eV": 2.54}}, {"line": "F 1s", "atom": "F2", "which_is": "F in SiF2, bonded to Si, and to Hf of the surface", "atoms_like_it_with_itself": 1, "bond_lengths_ang": {"Si": [1.69], "surface Hf": [2.46]}, "height_over_the_clean_face's_outermost_heavy_atom_ang": 0.7, "binding_energy_eV": {"r²SCAN": 691.29, "HSE06": 691.19, "PBEsol": 691.19}, "shifts": [{"from": "free SiF2's F bonded to Si", "eV": {"r²SCAN": -1.93, "HSE06": -1.92, "PBEsol": -2.02}, "initial-state_part_in_r²SCAN_eV": -0.16, "final-state_part_in_r²SCAN_eV": -1.77}], "in_r²SCAN": {"bader_charge_without_and_with_the_hole_e": [-0.86, -0.07], "species'_gain_of_bader_electrons_with_the_hole": 0.23, "correction_for_the_hole's_images_already_included_eV": 2.55}}, {"line": "F 1s", "atom": "F3", "which_is": "F in SiF2, bonded to Si", "atoms_like_it_with_itself": 1, "bond_lengths_ang": {"Si": [1.61]}, "height_over_the_clean_face's_outermost_heavy_atom_ang": 2.2, "binding_energy_eV": {"r²SCAN": 691.12, "HSE06": 691.05, "PBEsol": 691.06}, "shifts": [{"from": "free SiF2's F bonded to Si", "eV": {"r²SCAN": -2.1, "HSE06": -2.06, "PBEsol": -2.15}, "initial-state_part_in_r²SCAN_eV": -0.75, "final-state_part_in_r²SCAN_eV": -1.35}], "in_r²SCAN": {"bader_charge_without_and_with_the_hole_e": [-0.86, -0.03], "species'_gain_of_bader_electrons_with_the_hole": 0.24, "correction_for_the_hole's_images_already_included_eV": 2.78}}, {"line": "Hf 4f7/2", "atom": "Hf4", "which_is": "surface Hf bonded to 6 O, and to Si of the species", "atoms_like_it_with_itself": 1, "bond_lengths_ang": {"O": [2.07, 2.12, 2.12, 2.12, 2.2, 2.26], "species Si": [2.82]}, "height_over_the_clean_face's_outermost_heavy_atom_ang": -1.8, "binding_energy_eV": {"r²SCAN": 21.17, "HSE06": 21.16, "PBEsol": 20.85}, "shifts": [{"from": "the substrate's own line", "eV": {"r²SCAN": -0.16, "HSE06": -0.15, "PBEsol": -0.12}, "initial-state_part_in_r²SCAN_eV": -0.11, "final-state_part_in_r²SCAN_eV": -0.05}], "in_r²SCAN": {"bader_charge_without_and_with_the_hole_e": [2.57, 2.62], "correction_for_the_hole's_images_already_included_eV": 2.29}}, {"line": "O 1s", "atom": "O5", "which_is": "surface O bonded to H and Hf, and to Si of the species", "atoms_like_it_with_itself": 1, "bond_lengths_ang": {"H": [0.96], "Hf": [2.25], "species Si": [1.76]}, "height_over_the_clean_face's_outermost_heavy_atom_ang": 0.2, "binding_energy_eV": {"r²SCAN": 538.25, "HSE06": 538.22, "PBEsol": 538.17}, "shifts": [{"from": "the substrate's own line", "eV": {"r²SCAN": 3.04, "HSE06": 3.02, "PBEsol": 2.82}, "initial-state_part_in_r²SCAN_eV": 1.64, "final-state_part_in_r²SCAN_eV": 1.4}], "in_r²SCAN": {"bader_charge_without_and_with_the_hole_e": [-1.46, -0.89], "correction_for_the_hole's_images_already_included_eV": 2.5}}, {"line": "Hf 4f7/2", "atom": "Hf6", "which_is": "surface Hf bonded to 6 O, and to F of the species", "atoms_like_it_with_itself": 1, "bond_lengths_ang": {"O": [2.03, 2.06, 2.16, 2.16, 2.16, 2.19], "species F": [2.46]}, "height_over_the_clean_face's_outermost_heavy_atom_ang": -1.6, "binding_energy_eV": {"r²SCAN": 21.73, "HSE06": 21.76, "PBEsol": 21.36}, "shifts": [{"from": "the substrate's own line", "eV": {"r²SCAN": 0.41, "HSE06": 0.45, "PBEsol": 0.38}, "initial-state_part_in_r²SCAN_eV": 0.3, "final-state_part_in_r²SCAN_eV": 0.11}], "in_r²SCAN": {"bader_charge_without_and_with_the_hole_e": [2.68, 2.81], "correction_for_the_hole's_images_already_included_eV": 2.27}}], "agreement_of_the_functionals": {"shifts_whose_sign_they_agree_on": 6, "shifts_whose_sign_they_disagree_on": 0, "their_mean_span": "0.10 eV, or 6% of the shifts' mean size"}, "clean_face's_top_atoms'_binding_energies_in_r²SCAN_eV": ["O bonded to H and Hf, 0.0 Å deep: 535.96", "Hf bonded to 7 O, 1.9 Å deep: 21.28", "Hf bonded to 7 O, 2.2 Å deep: 21.59", "O bonded to H and 2 Hf, 0.6 Å deep: 536.22", "O bonded to 3 Hf, 1.3 Å deep: 534.75", "O bonded to 3 Hf, 1.2 Å deep: 535.15", "Hf bonded to 6 O, 1.9 Å deep: 21.52", "O bonded to 4 Hf, 2.8 Å deep: 535.51", "O bonded to 3 Hf, 2.0 Å deep: 534.75", "O bonded to 3 Hf, 1.7 Å deep: 535.11", "O bonded to 3 Hf, 3.2 Å deep: 535.19"], "structure": {"about": "In Å, with z along the outward normal. The atoms with lines are numbered, and the rest of the species and the slab's nearest atoms follow.", "cell_ang": [[11.87, 0.0, 0.0], [-4.945, 11.033, 0.0], [0.0, 0.0, 23.0]], "atoms": ["Si1 0.00 0.00 0.00", "F2 -0.67 -1.55 0.05", "F3 0.28 0.19 1.58", "Hf4 -1.02 1.03 -2.41", "O5 1.65 -0.44 -0.46", "Hf6 -1.14 -2.42 -2.20", "H 2.33 -0.38 0.22", "O -0.16 -3.33 -3.73", "O 0.14 -0.84 -2.51", "O -0.95 0.74 -4.46", "O 1.03 1.58 -2.47", "O -1.44 3.06 -1.93", "O -2.27 -0.58 -1.83", "O -2.94 -2.40 -3.40", "O -2.09 -4.34 -1.90", "O 0.58 -3.34 -1.28", "H 0.97 -2.94 -0.50", "Hf 2.11 -0.26 -2.65", "O -3.08 1.45 -3.24", "O 4.07 -0.64 -1.88", "Hf 1.60 -4.24 -2.87", "Hf -4.16 -3.97 -2.53", "Hf -2.71 1.56 -5.33", "Hf -4.03 -0.55 -2.84", "Hf -3.51 3.39 -2.54", "O 2.55 -2.23 -3.26", "H -3.00 2.73 -0.06", "O -1.27 -1.81 -5.73"]}, "run_times": ["the ground state of a slab in VASP, in PBEsol and then r²SCAN and then HSE06, with its answer to a field (129 atoms): 2,485 s on 16 vCPUs (Intel Xeon).", "a core hole of a slab in VASP, in PBEsol and then r²SCAN and then HSE06, 6 runs (129 atoms): 1,461 to 3,605 s each on 16 vCPUs (AMD EPYC, Intel Xeon)."]}